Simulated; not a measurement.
{"formula": "Zn2TiO4", "space_group": "C2/m", "property": "relaxed structure and formation energy", "method": {"name": "r²SCAN", "program": "dft", "known_error": "On oxides and halides in our tests, it missed measured formation enthalpies by 0.07 eV per atom and volumes by 1% on average. Its competing phases and elements may have used any of our builds. Put on one zero, their energies agreed within 0.13 meV per atom in nine of ten, but about one magnetic run in fifty ended in another state."}, "notes": ["A learned potential took the relaxation's first steps, and DFT finished it. No distortion of lower symmetry was looked for, except any that an order of spins or orbitals brings, so the crystal may be unstable against one.", "The hull is built from a list of measured and predicted phases of these elements, in the same method. Most of those were relaxed by a learned potential and then loosely by DFT, which in a few left the potential's cell as it was.", "In our tests the cohesive energies of 22 transition metals missed by 0.4 eV per atom on average, and a compound carries its elements' errors in proportion.", "A label such as O1 counts that element's sites, in the structure's order.", "The formation energy is relative to hcp Zn, ω-Ti (lower in r²SCAN than its usual form) and O₂ molecules.", "The gap in r²SCAN is typically 20 to 30% too narrow, by our tests."], "values": {"formation_energy_eV_per_atom": -2.298, "energy_above_hull_meV_per_atom": 72, "cohesive_energy_eV_per_atom": 5.01, "band_gap_eV": 2.69, "gap_is_direct": false, "least_direct_gap_eV": 2.74, "density_g_per_cm3": 5.12, "volume_Å3_per_atom": 11.25, "magnetic_order": "none", "dimensions_of_bonding": 3, "is_polar": false, "nearest_neighbours_Å": {"Zn–O": 1.88, "Ti–O": 1.96}, "neighbours": {"Zn": "4 O (1 at 1.88, 2 at 1.96 and 1 at 2.05 Å) [ZnO₄, with angles of 89, 103, 119 and 132°]", "Ti": "6 O (2 at 1.96 and 4 at 1.99 Å) [TiO₆ octahedron, angles 79 to 101°]", "O1": "1 Ti at 1.96 Å and 3 Zn (2 at 1.96 and 1 at 2.05 Å)", "O2": "1 Zn at 1.88 Å and 2 Ti at 1.99 Å"}, "shortest_distances_of_other_pairs_Å": {"Zn–Zn": 2.87, "Ti–Ti": 3.07, "Zn–Ti": 3.37}, "lowest_mixture_of_other_formulas": [{"formula": "Zn2Ti3O8", "space_group": "P4_332", "share_of_atoms": 0.619, "formation_energy_eV_per_atom": -2.822, "structure_is_from": "the Materials Project"}, {"formula": "ZnO", "space_group": "P6_3mc", "share_of_atoms": 0.381, "formation_energy_eV_per_atom": -1.636, "structure_is_from": "the Materials Project"}], "energy_above_that_mixture_meV_per_atom": 72}, "measured": ["Measured on Zn2TiO4 (spinel, Fd-3m): density 5.32 g/cm³ (X-ray density).", "Measured on Zn2TiO4 (spinel, Fd-3m): density 5.12 g/cm³.", "Measured on Zn2TiO4 (Fd-3m): formation enthalpy -1650 kJ/mol (298 K).", "Measured on Zn2TiO4 (cubic inverse spinel, Fd-3m): optical gap 3.56 eV (direct Tauc plot, phase assigned within multiphase powder, diffuse reflectance Tauc plot).", "Measured on Zn2TiO4 (cubic inverse spinel, Fd-3m): optical gap 3.44 eV (direct Tauc plot, phase assigned within multiphase powder, diffuse reflectance Tauc plot).", "Measured on TiZn2O4 (P4322): volume 10.81 Å³/atom (diffraction)."], "structure": {"cell": {"a": 10.548, "b": 3.067, "c": 5.178, "beta": 109.96}, "sites": [["Zn", "4i", 0.3303, 0, 0.3796], ["Ti", "2a", 0, 0, 0], ["O", "4i", 0.1348, 0, 0.3698], ["O", "4i", 0.4053, 0, 0.0986]], "relaxed_in": "r²SCAN", "before_relaxation": {"source": "a calculated one from the Alexandria database", "space_group": "C2/m", "cell": {"a": 10.981, "b": 3.105, "c": 5.201, "beta": 108.51}, "sites": [["Zn", "4i", 0.3363, 0, 0.3988], ["Ti", "2a", 0, 0, 0], ["O", "4i", 0.1416, 0, 0.3513], ["O", "4i", 0.4183, 0, 0.1265]]}}, "notes_on_the_results": {"notes": ["Through its 4 O, Zn shares edges with 2 Zn, and corners with 2 Zn (Zn–O–Zn 103°) and 5 Ti. Through its 6 O, Ti shares edges with 2 Ti, and corners with 10 Zn.", "Another structure of this formula, a measured one (COD 1544334) in space group P4_322, lies 60 meV per atom below the crystal. That structure has a formation energy of −2.358 eV per atom and 10.8 Å³ per atom, and is listed with 28 atoms in its primitive cell. On its own mesh of k-points, that structure's gap is 2.8 eV in r²SCAN.", "No moments survive from a start with parallel spins.", "The band gap is indirect, from Γ to the zone-boundary point k = (1, 0, 0). The least direct gap lies at Γ. Here k is in the reciprocal axes of the conventional cell."]}, "run_times": {"relaxation_and_ground_state": ["The learned potential PET-MAD, first guess at the structure, which DFT may not use (7 atoms): 9 s on 4 vCPUs (Intel Xeon).", "r²SCAN single point, 2 runs (7 atoms): 11 s (135 k-points, spin-polarised) and 12 s (525 k-points) on 4 vCPUs (AMD EPYC).", "r²SCAN relaxation (7 atoms, 135 k-points, 7 steps): 12 s on 4 vCPUs (AMD EPYC).", "r²SCAN single point with band energies, 2 runs (7 atoms, 135 k-points): 5 s (bands at 11 k-points) and 8 s (bands at 181 k-points) on 4 vCPUs (AMD EPYC).", "Together these used 3.8 vCPU-minutes."]}}